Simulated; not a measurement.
{"reaction": "Mo(NtBu)2H(NMe2) → Mo(NtBu)2 + HNMe2", "what": "Reductive elimination of H–NMe2 from bis(tert-butylimido)(dimethylamido)hydridomolybdenum, in the gas", "ligands": {"NtBu": "tert-butylimido", "NMe2": "dimethylamido"}, "about": "Each species is calculated as one uncharged molecule in vacuum, in its lowest form found, whatever its form in a real solid, liquid or vapour. Molecules are chosen to fill series, and some have never been made.", "method": {"program": "The DFT code, in Gaussian basis sets, with all electrons and scalar relativity (X2C).", "structures": "Shapes, conformers and spins were searched with the learned potential OrbMol-v2. The lowest few of each spin were then relaxed in PBE0-D3(BJ), which also gave the harmonic vibrations. That used x2c-TZVPPall on C and H, and the energies' basis on other atoms.", "energies": "Single points on those structures, each with a search for lower electronic states, in x2c-TZVPPall (quadruple zeta from K on) with added diffuse functions, and with no counterpoise correction. Open shells are unrestricted, and so is a singlet where that lowers it. Each species has the spin that is lowest in ωB97M-V, which is the main method. ωB97M(2) is a double hybrid. Its second-order term can fail badly for a partly filled d shell, above all in the first row.", "CCSD(T)": "On restricted Hartree–Fock orbitals, in x2c-TZVPPall, plus MP2's change on going to x2c-QZVPPall with added diffuse functions. Hf to Hg instead have cc-pwCVTZ-PP and cc-pwCVQZ-PP, with core potentials. The valence is correlated, with any shells just under it, and the rest is frozen. It isn't extrapolated to a complete basis.", "thermal_terms": "An ideal gas at 1 bar, of rigid rotors with PBE0-D3(BJ)'s unscaled harmonic vibrations. The entropy of modes under about 100 cm⁻¹ is damped by Grimme's formula. Only one conformer counts, so entropies and free energies of floppy molecules are rough. All the methods share these terms, and the spin–orbit shift.", "charges_and_bond_orders": "Intrinsic charges and spin populations come from the DFT code's own form of intrinsic atomic orbitals, and bond orders are Wiberg–Mayer indices in similar orbitals.", "spin_orbit_coupling": "Its shift is that of self-consistent two-component PBE0, in a triple-zeta basis with spin–orbit core potentials on heavy atoms. A light degenerate radical has its first-order lowering instead, and a free F, Cl or Br atom has its hydride's shift plus that lowering (an atom's from the DFT code's built-in PBE atom)."}, "check_against_measurements": "This reaction counts as unchecked, as the check had too few cases like it. On 16 measured enthalpies of reductive elimination (of H2, CH4, SiH4 or a halogen, mostly from groups 13 and 14), ωB97M-V is off by a mean of 11 kJ/mol (3.7%), and passes the marks that were set beforehand.", "check_of_the_search": "Of 139 random reactions that were searched again, with 2.5 times the effort and other random starts, 0 of 263 species and 2 of 32 saddles came out over 4 kJ/mol lower. The largest fall in a barrier was 41 kJ/mol (13%). The reaction enthalpies moved by a mean of 0.1 kJ/mol (0.04%). That leaves out 1 whose repeat hadn't ended.", "doubts": ["Some of these results are doubtful; see the notes after them."], "products_less_reactants": {"enthalpy_at_298_K_kJ_per_mol": {"ωB97M-V": 268.2, "PBE0-D3(BJ)": 267.2, "r²SCAN-D4": 278.3, "ωB97M(2)": 283.1, "CCSD(T)": 282.2}, "agreement": "The 5 values agree on its sign. They span 16 kJ/mol, or 6% of ωB97M-V's.", "its_parts_kJ_per_mol": {"ωB97M-V electronic energy": 261.8, "spin–orbit shift": -0.4, "PBE0-D3(BJ) zero-point energy": 6.9, "heating to 298 K": 0.0}, "PBE0-D3(BJ)_entropy_at_298_K_J_per_mol_K": 181, "ωB97M-V_Gibbs_energy_at_1_bar_kJ_per_mol": {"298 K": 214, "500 K": 176, "700 K": 138}, "D3(BJ)_dispersion's_part_of_PBE0's_value_kJ_per_mol": 19.6}, "barrier": {"path": "One step, in the reactant's spin, in which a hydrogen moves from the centre to the ligand, which leaves. No other mechanism was searched, and one may be faster. No saddle in the product's spin was searched, nor the crossing to it, so the real rate may be higher or lower by powers of ten.", "search": "It's the lowest found in 48 tries with the learned potential OrbMol-v2, refined in PBE0-D3(BJ). Only the potential's own saddle, which lies close by, was followed downhill to both sides.", "check_against_measurements": "This reaction counts as unchecked, as the check had too few cases like it. A check on 9 measured activation energies (of β-hydride elimination from alkyls of B, Al and Ga, and of the decay of SiH4, Si2H6 and GeH4) missed its marks, as only 5 gave a saddle in PBE0. With ωB97M-V added for such saddles, 9 of the same cases give one, and ωB97M-V is off by a mean of 10 kJ/mol (6.3%), and most on Si2H6, whose saddle lies under its products. Its changes between like molecules are 83% off, and too few are clear for a verdict.", "notes": ["The saddle is a singlet, and leads to products of that spin or to their complex. Reaching the triplet product needs a change of spin, and a saddle in that spin may lie lower.", "In enthalpy the saddle lies below the separate products, so parting those takes more than this barrier."], "from_the_separate_reactants_to_the_saddle_without_tunnelling": {"enthalpy_at_298_K_kJ_per_mol": {"ωB97M-V": 181.1, "PBE0-D3(BJ)": 181.3, "r²SCAN-D4": 185.5, "ωB97M(2)": 177.0, "CCSD(T)": 172.0}, "agreement": "The 5 values agree on its sign. They span 13 kJ/mol, or 7% of ωB97M-V's.", "its_parts_kJ_per_mol": {"ωB97M-V electronic energy": 183.3, "spin–orbit shift": -0.1, "PBE0-D3(BJ) zero-point energy": -2.1, "heating to 298 K": -0.1}, "PBE0-D3(BJ)_entropy_at_298_K_J_per_mol_K": 6, "ωB97M-V_Gibbs_energy_at_1_bar_kJ_per_mol": {"298 K": 179, "500 K": 179, "700 K": 179}, "D3(BJ)_dispersion's_part_of_PBE0's_value_kJ_per_mol": 3.0}, "saddle_in_PBE0-D3(BJ)": {"imaginary_wavenumber_cm⁻¹": 1160, "breaking": [{"bond": "Mo–H", "length_Å": 1.808, "order": 0.45}, {"bond": "Mo–N", "length_Å": 2.068, "order": 0.64}], "forming": [{"bond": "N–H", "length_Å": 1.323, "order": 0.46}], "moving_hydrogen's_intrinsic_charge_e": 0.11, "centre's_intrinsic_charge_e": 0.79, "atoms_Å": "Mo 0.000 0.000 0.000; C 3.449 1.212 -1.799; C 2.435 0.083 -1.979; C 1.800 0.161 -3.366; C 3.117 -1.269 -1.787; N 1.399 0.232 -1.000; H 3.881 1.177 -0.798; H 4.257 1.128 -2.530; H 2.963 2.181 -1.930; H 1.066 -0.636 -3.488; H 1.289 1.116 -3.495; H 2.564 0.064 -4.141; H 3.543 -1.339 -0.785; H 2.391 -2.075 -1.903; H 3.916 -1.406 -2.518; C -0.337 -3.884 0.127; C -1.173 -2.847 -0.621; C -0.938 -2.967 -2.124; C -2.656 -3.036 -0.304; N -0.771 -1.543 -0.180; H 0.723 -3.737 -0.087; H -0.622 -4.894 -0.175; H -0.484 -3.787 1.204; H -1.256 -3.947 -2.488; H 0.120 -2.835 -2.351; H -1.498 -2.195 -2.655; H -3.000 -4.022 -0.627; H -3.249 -2.277 -0.815; H -2.828 -2.943 0.770; H -1.198 1.310 -0.339; C -2.230 1.472 1.605; N -0.946 1.587 0.930; C -0.428 2.945 0.929; H -2.962 2.176 1.191; H -2.103 1.691 2.667; H -2.614 0.458 1.502; H -1.157 3.650 0.510; H -0.203 3.250 1.953; H 0.489 2.992 0.343"}}, "rates": {"method": "Transition-state theory for this one path, with no tunnelling or recrossing. It's capped where the step or its reverse would outrun the collisions of hard spheres 5 Å across. No saddle in the product's spin was searched, nor the crossing to it, so the real rate may be higher or lower by powers of ten. It's the forward rate alone, in the high-pressure limit, so a small molecule at a reactor's pressure can be far slower, and a surface far faster. The rates aren't checked against measurements, and an error of 10 kJ/mol changes one 8-fold at 300 °C. The methods share their entropies, whose error can be tenfold too, and isn't in the spread.", "200 °C": {"log10_of_the_rate_per_s": {"ωB97M-V": -10.2, "PBE0-D3(BJ)": -10.1, "r²SCAN-D4": -11.3, "ωB97M(2)": -11.8, "CCSD(T)": -11.7}, "spread_across_methods_in_powers_of_ten": 1.8, "in_ωB97M-V": {"set_by": "the products' parting", "ΔH_kJ_per_mol": 265, "log10_of_the_prefactor_of_exp(−ΔH/RT)_per_s": 19.1}}, "300 °C": {"log10_of_the_rate_per_s": {"ωB97M-V": -5.0, "PBE0-D3(BJ)": -4.9, "r²SCAN-D4": -5.9, "ωB97M(2)": -6.4, "CCSD(T)": -6.3}, "spread_across_methods_in_powers_of_ten": 1.4, "in_ωB97M-V": {"set_by": "the products' parting", "ΔH_kJ_per_mol": 263, "log10_of_the_prefactor_of_exp(−ΔH/RT)_per_s": 19.0}}, "400 °C": {"log10_of_the_rate_per_s": {"ωB97M-V": -1.4, "PBE0-D3(BJ)": -1.3, "r²SCAN-D4": -2.2, "ωB97M(2)": -2.6, "CCSD(T)": -2.5}, "spread_across_methods_in_powers_of_ten": 1.2, "in_ωB97M-V": {"set_by": "the products' parting", "ΔH_kJ_per_mol": 261, "log10_of_the_prefactor_of_exp(−ΔH/RT)_per_s": 18.9}}}, "species": [{"species": "Mo(NtBu)2H(NMe2)", "name": "bis(tert-butylimido)(dimethylamido)hydridomolybdenum", "formula": "C10H25MoN3", "spin": "singlet", "starts_relaxed": {"by the learned potential": 48, "by DFT, until clearly higher": 2}, "in_PBE0-D3(BJ)": {"bonds_to_the_centre": [{"ligand": "NtBu", "count": 2, "distances_Å": {"Mo–N": 1.734}, "bond_order": 1.84, "relaxed_force_constant_N_per_m": 663, "ligand's_intrinsic_charge_e": -0.38}, {"ligand": "H", "count": 1, "distances_Å": {"Mo–H": 1.716}, "bond_order": 0.78, "relaxed_force_constant_N_per_m": 200, "ligand's_intrinsic_charge_e": -0.25}, {"ligand": "NMe2", "count": 1, "distances_Å": {"Mo–N": 1.945}, "bond_order": 0.94, "relaxed_force_constant_N_per_m": 347, "ligand's_intrinsic_charge_e": -0.23}], "angles_degrees": {"H–Mo–N": [102, 110], "N–Mo–N": [113, 115]}, "centre's_charge_e": {"intrinsic": 1.23, "Bader": 2.12}, "dipole_moment_D": 2.14, "highest_filled_level_eV": -6.56, "orbital_gap_eV": 5.51, "zero_point_energy_kJ_per_mol": 899.0, "entropy_at_298_K_J_per_mol_K": 599, "strongest_harmonic_infrared_bands_[cm⁻¹,km/mol]": [[1273, 400], [1888, 148], [2994, 199], [3044, 149], [3135, 180]], "atoms_Å": "Mo 0.000 0.000 0.000; C 3.783 1.027 -1.111; C 2.868 -0.191 -1.239; C 2.676 -0.550 -2.711; C 3.463 -1.374 -0.480; N 1.591 0.140 -0.674; H 3.917 1.292 -0.060; H 4.764 0.818 -1.543; H 3.349 1.882 -1.629; H 2.017 -1.415 -2.807; H 2.223 0.284 -3.248; H 3.636 -0.786 -3.175; H 3.568 -1.133 0.579; H 2.816 -2.247 -0.570; H 4.447 -1.628 -0.879; C 0.217 -3.637 1.171; C -0.670 -3.053 0.072; C -0.194 -3.525 -1.299; C -2.123 -3.469 0.295; N -0.599 -1.621 0.144; H 1.253 -3.329 1.027; H 0.171 -4.728 1.156; H -0.112 -3.288 2.151; H -0.265 -4.612 -1.379; H 0.843 -3.231 -1.463; H -0.804 -3.077 -2.085; H -2.222 -4.555 0.247; H -2.764 -3.026 -0.469; H -2.470 -3.130 1.272; H -0.977 0.629 -1.263; C -1.157 0.695 2.677; N -0.241 1.053 1.617; C 0.632 2.141 2.000; H -1.805 1.545 2.926; H -0.615 0.413 3.589; H -1.788 -0.139 2.374; H 0.045 3.041 2.225; H 1.208 1.887 2.899; H 1.327 2.378 1.196"}}, {"species": "Mo(NtBu)2", "name": "bis(tert-butylimido)molybdenum", "formula": "C8H18MoN2", "spin": "triplet", "⟨S²⟩_in_ωB97M-V": 2.02, "spins_tried": ["singlet", "triplet"], "electronic_energies_of_other_low_spins_over_this_one_kJ_per_mol": {"broken-symmetry singlet (a mixture of spins, with ⟨S²⟩ = 0.65 in ωB97M-V)": {"ωB97M-V": 2.6, "PBE0-D3(BJ)": 8.0, "r²SCAN-D4": 5.5, "ωB97M(2)": -4.3}}, "starts_relaxed": {"by the learned potential": 66, "by DFT, until clearly higher": 3}, "in_PBE0-D3(BJ)": {"bonds_to_the_centre": [{"ligand": "NtBu", "count": 2, "distances_Å": {"Mo–N": 1.739}, "bond_order": 1.95, "relaxed_force_constant_N_per_m": 633, "ligand's_intrinsic_charge_e": -0.41}], "angles_degrees": {"N–Mo–N": [117]}, "centre's_charge_e": {"intrinsic": 0.82, "Bader": 1.39}, "centre's_intrinsic_spin_population": 2.05, "dipole_moment_D": 0.33, "highest_filled_level_eV": -4.82, "orbital_gap_eV": 2.65, "zero_point_energy_kJ_per_mol": 662.9, "entropy_at_298_K_J_per_mol_K": 509, "strongest_harmonic_infrared_bands_[cm⁻¹,km/mol]": [[1243, 116], [1258, 246], [3049, 162], [3131, 148], [3137, 114]], "atoms_Å": "Mo 0.000 0.000 0.000; C 0.943 1.638 -3.330; C 1.866 0.976 -2.308; C 2.768 -0.044 -3.002; C 2.717 2.031 -1.604; N 1.074 0.275 -1.340; H 0.328 0.887 -3.827; H 1.525 2.171 -4.085; H 0.279 2.349 -2.835; H 3.386 0.446 -3.758; H 2.167 -0.813 -3.489; H 3.424 -0.528 -2.276; H 3.354 1.564 -0.852; H 2.078 2.761 -1.105; H 3.349 2.557 -2.323; C 0.507 3.305 1.867; C -0.762 2.785 1.193; C -1.941 2.870 2.162; C -1.061 3.598 -0.065; N -0.580 1.407 0.842; H 0.727 2.720 2.761; H 1.357 3.223 1.189; H 0.389 4.352 2.154; H -2.111 3.905 2.466; H -1.743 2.274 3.054; H -2.849 2.492 1.689; H -0.223 3.540 -0.761; H -1.231 4.647 0.186; H -1.949 3.209 -0.566"}}, {"species": "HNMe2", "name": "dimethylamine", "formula": "C2H7N", "smiles": "CNC", "spin": "singlet"}], "notes_on_the_results": {"doubts": ["The methods disagree on the spin of Mo(NtBu)2: the broken-symmetry singlet (a mixture of spins, with ⟨S²⟩ = 0.65 in ωB97M-V) is lower in ωB97M(2). Every value is for the triplet."]}, "run_times": ["search over shapes, conformers and spins, with the learned potential OrbMol-v2, 3 runs (10 to 39 atoms): 16 to 494 s each on 4 vCPUs (AMD EPYC).", "PBE0-D3(BJ) relaxations and vibrations, in the DFT code, 2 runs (29 to 39 atoms): 554 to 897 s each on 16 vCPUs (AMD EPYC).", "single points in four functionals, with PBE0's charges and bond orders, in the DFT code, 4 runs (29 to 39 atoms): 231 to 534 s each on 16 vCPUs (AMD EPYC).", "PBE0-D3(BJ) relaxations and vibrations, in the DFT code (10 atoms): 17 s on 4 vCPUs (AMD EPYC).", "single points in four functionals, with PBE0's charges and bond orders, in the DFT code (10 atoms): 28 s on 4 vCPUs (AMD EPYC).", "PBE0 single points without and with spin–orbit coupling, in the DFT code, 2 runs (39 atoms): 32 to 47 s each on 16 vCPUs (AMD EPYC).", "CCSD(T) in a triple-zeta basis, and MP2 in a quadruple-zeta one, in the DFT code, 2 runs (29 to 39 atoms): 103 to 396 s each on one H200.", "PBE0 single points without and with spin–orbit coupling, in the DFT code (29 atoms): 266 s on 8 vCPUs (AMD EPYC).", "PBE0 single points without and with spin–orbit coupling, in the DFT code (10 atoms): 4 s on 4 vCPUs (AMD EPYC).", "CCSD(T) in a triple-zeta basis, and MP2 in a quadruple-zeta one, in the DFT code (10 atoms): 11 s on 8 vCPUs (AMD EPYC).", "search for the saddle point, with the learned potential OrbMol-v2 (39 atoms): 996 s on 4 vCPUs (AMD EPYC).", "PBE0-D3(BJ) saddle search and vibrations, in the DFT code (39 atoms): 391 s on 16 vCPUs (AMD EPYC).", "CCSD(T) in a triple-zeta basis, and MP2 in a quadruple-zeta one, in the DFT code (39 atoms): 169 s on one H100."]}